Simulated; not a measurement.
{"formula": "IrAsS4", "space_group": "C2/m", "property": "phonon spectrum", "method": {"name": "harmonic phonons by finite displacements in r²SCAN+rVV10", "program": "The DFT code for the forces and phonopy 4.13 for the interpolation, with our own scripts for the force constants and sums", "known_error": "In our tests of r²SCAN on insulators without moments, the highest optical frequency at Γ, without any longitudinal shift, was typically 1.3% from the measured one (91 crystals) and the entropy at 298 K 1.2% (62), with nine in ten within about 6 and 4%, but one soft polar mode was 30% too low."}, "notes": ["The force constants are from frozen waves at 6 distinct wavevectors, on a superlattice that is at least 6 Å across.", "The LO–TO splitting is from Born charges and ε∞ found by perturbation theory with r²SCAN.", "The sums over the modes are given whether or not the crystal survives to each temperature, and leave out anharmonicity and thermal expansion.", "An instability between the calculated wavevectors could be missed, as could a weak one to a uniform strain.", "The Debye temperature is that of a Debye spectrum with the same mean frequency, and can lie far from the usual one, which rests on the sound waves.", "The dispersion's lines are in the reciprocal axes of the conventional cell, and run from Γ up to the wave that doubles the primitive cell. A point with * is interpolated, which is least sure for the lowest branches, and can make a real mode imaginary. At ζ = 0 the longitudinal modes have their shift for that direction. On a superlattice under 10 Å across, a low mode with * can be off by half or more, as one was in our test of HfVGe.", "Wavevectors q are in the reciprocal axes of the conventional cell.", "The values leave out spin–orbit coupling."], "caution": "Some of these results are doubtful; see the notes after them.", "structure": {"cell": {"a": 12.405, "b": 3.495, "c": 5.981, "beta": 117.17}, "sites": [["Ir", "2a", 0, 0, 0], ["As", "2d", 0, 0.5, 0.5], ["S", "4i", 0.1213, 0, 0.7916], ["S", "4i", 0.3877, 0, 0.7281]], "relaxed_in": "r²SCAN+rVV10", "starting_structure": "a calculated one from the Alexandria database"}, "values": {"has_imaginary_modes": false, "highest_frequency_cm-1": 389, "optical_frequencies_at_gamma_cm-1": [125, 132, 218, 235, 243, 255, 281, 313, 315, 320, 324, 337, 342, 365, 385], "frequencies_at_zone_boundary_cm-1": {"q = (1, 0, 0)": [30, 31, 42, 131, 140, 236, 239, 243, 250, 283, 316, 322, 322, 323, 332, 348, 366, 380], "q = (1, 0, 1/2)": [56, 70, 94, 102, 143, 189, 193, 274, 280, 304, 310, 319, 321, 333, 333, 343, 360, 368], "q = (0, 0, 1/2)": [66, 85, 94, 104, 140, 196, 210, 261, 284, 307, 314, 318, 318, 324, 332, 353, 368, 369], "q = (1/2, 1/2, 0)": [106, 108, 154, 170, 200, 223, 234, 272, 280, 287, 298, 303, 310, 320, 326, 335, 346, 370], "q = (1/2, 1/2, 1/2)": [109, 115, 138, 166, 191, 236, 247, 248, 259, 265, 289, 309, 316, 318, 326, 338, 360, 389]}, "dispersion_cm-1": {"(ζ, 0, 0)": {"ζ = 0": [0, 0, 0, 125, 133, 218, 235, 243, 255, 281, 313, 316, 320, 324, 337, 346, 365, 385], "ζ = 1/4*": [12, 12, 17, 126, 134, 219, 237, 243, 253, 281, 313, 317, 320, 324, 336, 347, 365, 385], "ζ = 1/2*": [22, 22, 30, 128, 136, 224, 241, 244, 250, 282, 314, 320, 321, 323, 334, 348, 365, 383], "ζ = 3/4*": [28, 29, 39, 130, 139, 230, 243, 245, 247, 283, 315, 322, 322, 323, 332, 348, 365, 381], "ζ = 1": [30, 31, 42, 131, 140, 236, 239, 243, 250, 283, 316, 322, 322, 323, 332, 348, 366, 380]}, "(0, ζ, 0)": {"ζ = 0": [0, 0, 0, 132, 159, 235, 243, 250, 255, 281, 315, 316, 320, 324, 337, 342, 365, 385], "ζ = 1/4*": [64, 86, 138, 143, 201, 221, 244, 260, 263, 295, 296, 310, 317, 323, 327, 341, 350, 370], "ζ = 1/2*": [106, 108, 154, 171, 200, 223, 234, 272, 280, 288, 299, 303, 309, 319, 326, 334, 346, 370], "ζ = 3/4*": [71, 93, 136, 145, 199, 218, 244, 267, 270, 288, 301, 312, 321, 324, 325, 341, 349, 367], "ζ = 1": [30, 31, 42, 131, 140, 236, 239, 243, 250, 283, 316, 322, 322, 323, 332, 348, 366, 380]}, "(0, 0, ζ)": {"ζ = 0": [0, 0, 0, 125, 133, 218, 236, 252, 255, 281, 313, 320, 323, 324, 337, 347, 365, 385], "ζ = 1/8*": [12, 28, 45, 124, 129, 216, 240, 247, 256, 286, 313, 319, 320, 329, 338, 347, 365, 383], "ζ = 1/4*": [29, 55, 87, 118, 121, 213, 227, 258, 258, 294, 313, 317, 319, 331, 336, 350, 365, 379], "ζ = 3/8*": [50, 79, 100, 114, 123, 208, 211, 261, 275, 302, 313, 318, 318, 328, 333, 352, 366, 373], "ζ = 1/2": [66, 85, 94, 104, 140, 196, 210, 261, 284, 307, 314, 318, 318, 324, 332, 353, 368, 369]}}, "density_of_states": {"bin_width_cm-1": 20, "percent_of_modes": [0, 1, 2, 2, 4, 6, 5, 3, 3, 4, 3, 5, 6, 9, 8, 13, 15, 7, 6, 1]}, "mean_frequency_cm-1": 252, "mean_frequency_by_element_cm-1": {"Ir": 162, "As": 192, "S": 289}, "debye_temperature_of_the_mean_frequency_K": 483, "widest_gap_cm-1": 0, "zero_point_energy_meV_per_atom": 46.8, "vibrational_free_energy_meV_per_atom": {"50 K": 47, "100 K": 45, "200 K": 33, "298 K": 13, "600 K": -91, "1000 K": -287}, "vibrational_entropy_J_per_K_mol_atoms": {"50 K": 1.6, "100 K": 5.9, "200 K": 16.1, "298 K": 24.2, "600 K": 40.5, "1000 K": 52.9}, "isochoric_heat_capacity_J_per_K_mol_atoms": {"50 K": 3.3, "100 K": 10.1, "200 K": 18.8, "298 K": 21.8, "600 K": 24.1, "1000 K": 24.6}, "isochoric_specific_heat_at_298_K_J_per_g_K": 0.331, "mean_on_site_force_constant_N_per_m": {"Ir": 375, "As": 195, "S": 167}, "rms_displacement_along_one_axis_at_298_K_Å": {"Ir": 0.065, "As": 0.079, "S": 0.079}, "rms_displacement_along_one_axis_at_0_K_Å": {"Ir": 0.027, "As": 0.039, "S": 0.046}, "rms_displacement_by_axis_at_298_K_Å": {"Ir": {"a": 0.079, "b": 0.052, "c": 0.055}, "As": {"a": 0.088, "b": 0.069, "c": 0.066}, "S": {"a": 0.085, "b": 0.073, "c": 0.074}}}, "ground_state": {"method": "r²SCAN+rVV10", "program": "dft", "energy_above_hull_meV_per_atom": 9, "magnetic_order": "none"}, "notes_on_the_results": {"notes": ["The optical frequencies at Γ are without the shift of the longitudinal modes, which takes none above the highest.", "The zone's boundary is listed only where a wave doubles the cell. The softest mode there has 48% of its kinetic energy on Ir, 28% on S and 24% on As, and moves the atoms mostly along b. As moves furthest.", "The spectrum has no gap wider than 6 cm⁻¹.", "The displacements are rough, since they rest on long waves that slide layers, chains or molecules past one another.", "The remaining notes are on the crystal's structure and ground state.", "In r²SCAN+rVV10, a gap as narrow as this crystal's is often half the real one, or less."]}, "run_times": {"this_property": ["r²SCAN+rVV10 single point (6 atoms, 480 k-points): 16 s on 4 vCPUs (AMD EPYC).", "r²SCAN+rVV10 single point, 57 runs: from 11 s (6 atoms, 480 k-points) to 26 s (12 atoms, 240 k-points) on 16 vCPUs, summing to 15 min.", "r²SCAN DFPT permittivity and Born charges with their ground state (6 atoms, 192 k-points, 972-point k-mesh for the density and further k-points of its own for the field's response): 42 s on 16 vCPUs (AMD EPYC).", "phonopy, phonon spectrum and thermal properties from given force constants (6 atoms): 2 s on 4 vCPUs (Intel Xeon).", "phonopy, phonon density of states from given force constants (6 atoms): 2 s on 4 vCPUs (Intel Xeon).", "phonopy, phonon dispersion from given force constants (6 atoms): 1 s on 4 vCPUs (Intel Xeon).", "Together these used 4.3 vCPU-hours."]}}